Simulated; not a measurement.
{"formula": "CaPdBi", "space_group": "Pnma", "property": "Bader charges", "method": {"name": "r²SCAN, with Bader's analysis of the density", "program": "our DFT code", "known_error": "In our tests on over 100 crystals, our DFT code's and VASP's mean charges of an element differed by 0.01 e in the median, and by about 0.3 e at most, in perchlorates, where our DFT code's match a calculation with all the electrons."}, "notes": ["A Bader charge is not an oxidation state: in a salt it's usually smaller, and in an alloy it also counts how the atoms share the space.", "Our own script averages the atoms' charges, and gives any maximum of the density on a bond between two like atoms of a non-metal or metalloid to those atoms.", "Electrons between the atoms, as in an electride, count as an atom's unless the density has a maximum there.", "The values leave out spin–orbit coupling."], "structure": {"cell": {"a": 7.487, "b": 4.769, "c": 8.126}, "sites": [["Ca", "4c", 0.0069, 0.25, 0.2058], ["Pd", "4c", 0.3097, 0.25, 0.921], ["Bi", "4c", 0.1987, 0.25, 0.5932]], "relaxed_in": "r²SCAN", "starting_structure": "a calculated one from the Materials Project"}, "values": {"mean_charges_e": {"Ca": 1.4, "Pd": -0.87, "Bi": -0.53}, "mean_basin_volumes_Å3": {"Ca": 14.6, "Pd": 25.7, "Bi": 32.2}}, "ground_state": {"method": "r²SCAN", "program": "our DFT code", "energy_above_hull_meV_per_atom": 0, "magnetic_order": "none"}, "run_times": {"this_property": ["Our DFT code, r²SCAN single point with Bader charges (12 atoms, 320 k-points): 16 s on 16 vCPUs (AMD EPYC)."]}}